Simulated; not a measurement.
{"formula": "CaSnF6", "space_group": "Fm-3m", "property": "effective masses", "method": {"name": "r²SCAN without spin–orbit coupling or phonons, as the bare bands' conductivity masses, averaged over each edge's carriers at 300 K", "program": "The DFT code and BoltzTraP2 26.3.1"}, "notes": ["The distance to the next band is the least at one k-point, among the states within 0.1 eV of the edge.", "The remaining notes are on the crystal's structure and ground state.", "The gap of a halide in r²SCAN is typically 25 to 35% too narrow, by our tests."], "caution": "Some of these results are doubtful; see the notes after them.", "structure": {"cell": {"a": 8.427}, "sites": [["Ca", "4a", 0, 0, 0], ["Sn", "4b", 0.5, 0.5, 0.5], ["F", "24e", 0.2664, 0, 0]], "relaxed_in": "r²SCAN", "starting_structure": "a calculated one from the Materials Project"}, "values": {"electron_mass_mₑ": 0.76, "electron_density_of_states_mass_mₑ": 0.75, "effective_density_of_conduction_states_at_300_K_per_cm3": 1.6e+19, "conduction_bottom_at": "Γ", "distance_to_the_next_conduction_band_eV": 3.74, "hole_mass_mₑ": 5.6, "hole_density_of_states_mass_mₑ": 21, "effective_density_of_valence_states_at_300_K_per_cm3": 2.4e+21, "valence_top_at": "Γ", "distance_to_the_next_valence_band_eV": 0.0}, "ground_state": {"method": "r²SCAN", "program": "dft", "energy_above_hull_meV_per_atom": 0, "magnetic_order": "none"}, "notes_on_the_results": {"notes": ["Three bands meet at the valence top."], "on_the_method": {"known_error": "We have no test on bands as narrow as its holes', whose masses depend strongly on the functional, and whose real carriers often hop as small polarons, while in our tests the electrons' masses of 12 semiconductors were 8% off HSE06's."}}, "run_times": {"this_property": ["r²SCAN single point with band energies, 4 runs (8 atoms, 4×4×4 k-mesh): from 3 s (bands at 63 k-points) to 5 s (bands at 112 k-points) on 4 vCPUs, summing to 16 s.", "r²SCAN single point with band energies, 2 runs (8 atoms, 4×4×4 k-mesh, bands at 320 k-points): 6 to 8 s each on 16 vCPUs (AMD EPYC).", "BoltzTraP2, band interpolation and Boltzmann transport (8 atoms, 5 bands, 167 irreducible k-points): 6 s on 4 vCPUs (Intel Xeon).", "Together these used 5.2 vCPU-minutes."]}}